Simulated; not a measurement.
{"formula": "KTlSiF6", "space_group": "P312", "property": "Bader charges", "method": {"name": "r²SCAN, with Bader's analysis of the density", "program": "our DFT code", "known_error": "In our tests on over 100 crystals, our DFT code's and VASP's mean charges of an element differed by 0.01 e in the median, and by about 0.3 e at most, in perchlorates, where our DFT code's match a calculation with all the electrons."}, "notes": ["A Bader charge is not an oxidation state: in a salt it's usually smaller, and in an alloy it also counts how the atoms share the space.", "Our own script averages the atoms' charges, and gives any maximum of the density on a bond between two like atoms of a non-metal or metalloid to those atoms.", "The values leave out spin–orbit coupling.", "The remaining notes are on the crystal's structure and ground state.", "Without spin–orbit coupling, the gap in r²SCAN of a halide of Tl or Pb is typically about 10% too narrow.", "With spin–orbit coupling a gap in r²SCAN is usually too narrow, so it needn't be nearer the real one than the gap without."], "values": {"mean_charges_e": {"K": 0.91, "Tl": 0.93, "Si": 3.41, "F": -0.87}, "mean_basin_volumes_Å3": {"K": 19.7, "Tl": 33.8, "Si": 2.3, "F": 15.9}}, "structure": {"cell": {"a": 6.036, "c": 5.075}, "sites": [["K", "1a", 0, 0, 0], ["Tl", "1d", "1/3", "2/3", 0.5], ["Si", "1e", "2/3", "1/3", 0], ["F", "6l", 0.4367, 0.102, 0.8075]], "relaxed_in": "r²SCAN", "starting_structure": "a calculated one from the Alexandria database"}, "ground_state": {"method": "r²SCAN", "program": "our DFT code", "energy_above_hull_meV_per_atom": 66, "magnetic_order": "none"}, "notes_on_the_results": {"notes": ["The basins leave out 6% of the cell, where the density is under 0.001 electrons per bohr³."]}, "run_times": {"this_property": ["Our DFT code, r²SCAN single point with Bader charges (9 atoms, 288 k-points): 17 s on 4 vCPUs (Intel Xeon)."]}}